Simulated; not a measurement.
{"formula": "La3Sb2Te", "space_group": "P-3m1", "property": "Mössbauer parameters", "of": {"nucleus": "121Sb"}, "method": {"name": "r²SCAN+rVV10", "program": "dft", "known_error": "In our tests its isomer shifts missed 16 measured ones by 0.5 mm/s on average, and its quadrupole couplings missed 83 measured ones of various elements, three of them Sb's, by 10% in the median."}, "notes": ["The parameters are for atoms at rest. Velocities are for the γ ray of 37.13 keV. The coupling is eQVzz, for the ground level's tabulated quadrupole moment Q of −543 mb (Stone, IAEA, INDC(NDS)-0833, 2021).", "The isomer shift is against InSb, from the density at the nucleus by a straight line that is fitted to the measured shifts of 16 sites. In our tests that line put InSb itself at +0.47 mm/s, and not at zero. How well it ranks similar crystals hasn't been tested.", "Spin–orbit coupling is left out, which can move the gradients at and beside Sb and Te. In our tests it moved some heavy elements' by next to nothing, and Bi's in Bi₂Se₃ by over half."], "caution": "The crystal's structure or ground state is in some doubt; see the notes after the results.", "structure": {"cell": {"a": 4.602, "c": 11.283}, "sites": [["La", "1a", 0, 0, 0], ["La", "2d", "1/3", "2/3", 0.3262], ["Sb", "2d", "1/3", "2/3", 0.8325], ["Te", "1b", 0, 0, 0.5]], "relaxed_in": "r²SCAN+rVV10", "starting_structure": "a calculated one from the Open Quantum Materials Database"}, "values": {"sites": {"Sb": {"isomer_shift_mm_per_s": 1.14, "quadrupole_coupling_mm_per_s": -0.63, "Vzz_1e21_V_per_m2": 1.43, "asymmetry": 0, "Vzz_axis": "along c"}}}, "ground_state": {"method": "r²SCAN+rVV10", "program": "dft", "energy_above_hull_meV_per_atom": 7, "magnetic_order": "none"}, "notes_on_the_results": {"notes": ["By Löwdin's projections, Sb's valence shell holds 1.53 s and 3.90 p electrons, of which the p orbital along the axis of Vzz holds 1.30 electrons, and the two across it 1.30 each on average. These counts move charge from anions to cations, so they compare only between sites with like neighbours, and to about 0.03 electron. In our tests an imbalance of under 0.2 electron followed the gradient poorly. In a few test crystals an s electron was worth about −19 mm/s of shift, and a p electron +1.", "The remaining notes are on the crystal's structure and ground state.", "The crystal lies 7 meV per atom above another structure of this formula, one from Alexandria in space group Immm."]}, "run_times": {"this_property": ["r²SCAN+rVV10 single point with electric field gradients, 2 runs (6 atoms): 11 s (1,125 k-points) and 15 s (1,944 k-points) on 16 vCPUs (AMD EPYC).", "r²SCAN+rVV10 single point (6 atoms, 605 k-points): 24 s on 4 vCPUs (AMD EPYC).", "Together these used 8.5 vCPU-minutes."]}}